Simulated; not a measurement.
{"formula": "HfB2", "space_group": "P6/mmm", "property": "Bader charges", "method": {"name": "r²SCAN, with Bader's analysis of the density", "program": "our DFT code", "known_error": "In our tests on over 100 crystals, our DFT code's and VASP's mean charges of an element differed by 0.01 e in the median, and by about 0.3 e at most, in perchlorates, where our DFT code's match a calculation with all the electrons."}, "notes": ["A Bader charge is not an oxidation state: in a salt it's usually smaller, and in an alloy it also counts how the atoms share the space.", "Our own script averages the atoms' charges, and gives any maximum of the density on a bond between two like atoms of a non-metal or metalloid to those atoms.", "Electrons between the atoms, as in an electride, count as an atom's unless the density has a maximum there.", "The values leave out spin–orbit coupling."], "values": {"mean_charges_e": {"Hf": 1.68, "B": -0.84}, "mean_basin_volumes_Å3": {"Hf": 11.5, "B": 9.1}}, "structure": {"cell": {"a": 3.136, "c": 3.479}, "sites": [["Hf", "1a", 0, 0, 0], ["B", "2d", "1/3", "2/3", 0.5]], "relaxed_in": "r²SCAN", "starting_structure": "a measured one from the Crystallography Open Database"}, "ground_state": {"method": "r²SCAN", "program": "our DFT code", "energy_above_hull_meV_per_atom": 0, "magnetic_order": "none"}, "run_times": {"this_property": ["Our DFT code, r²SCAN single point with Bader charges (3 atoms, 8,379 k-points): 10 s on 4 vCPUs (Intel Xeon)."]}}